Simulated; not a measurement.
{"material": "Ta₂Co on ZnTe(001)", "family": "metallic compounds on III–V and II–VI semiconductors", "design": {"semiconductor": "ZnTe", "face": "(001)", "contact": "Ta2Co"}, "name": "Ta₂Co on ZnTe(001)", "semiconductor": "ZnTe", "semiconductor_face": "(001)", "contact": "Ta2Co", "contact_structure": "relaxed from COD 1524529", "contact_space_group": "I4/mcm", "spin": "none, so any magnetic order is left out", "terminating_element": null, "segregated_element": null, "method": "Periodic cells of alternating semiconductor and contact, each with two interfaces and its own orientation of the contact, which takes the strain. The learned potential PET-MAD chose each cell's endings and arrangement. Our DFT code then relaxed all but the semiconductor's middle in r²SCAN (PAW, 480 eV). A barrier joins r²SCAN's Fermi level to the bulk's HSE06 band edges through the electrostatic potential in that middle, with spin–orbit coupling in the valence edge. It and the interface energy are means of the cell's two interfaces. The interface energy is against the bulk semiconductor and the strained contact, whose strain energy is the learned potential's, at the chemical potentials given, which are in the middle of any range that is left free, and against the pure element for any added atoms. That with no reservoir has each cell at the potentials that favour it least, of those that the two crystals allow. A relaxation has settled once its forces are under 0.12 eV/Å and the next step promises under 0.03 eV, or once they are under 0.35 eV/Å and two steps have gained under 0.03 eV.", "check_against_measurements": {"summary": "This method failed its comparison with measurements on such contacts. Against 47 published barriers of cleanly laid contacts on III–V crystals, nearly all pure metals and two on an antimony-covered face, it was 0.30 eV off (root mean square), and 0.19 eV too low on average. The difference between two contacts on one crystal was 0.22 eV off, which is worse than the 0.17 eV of predicting none, though the difference between two semiconductors under one metal did beat that. These compounds, the ordered alloys and interface energies are unchecked. So these values are this method's, and aren't known to be a real contact's.", "properties": {}}, "notes": ["every interface is clean and at 0 K; the search lets the outer 3 to 4 Å of each crystal mix, which for a reactive metal can take up most or all of the contact, as that may be only 11 Å thick", "the search is short and can miss the lowest arrangement, and the barriers have no image lowering or band bending", "the k-mesh is shifted to leave out the zone's centre, so states at a band's very edge aren't sampled; a negative barrier means that the Fermi level lies in the band, and its size is rough", "VASP supplied the band edges' small steps from the k-mesh to the true extrema, and the spin–orbit shift", "the comparison with measurements above has no II–VI crystal; in a separate one, electron barriers on ZnS, ZnTe and CdTe were nearly 0.4 eV too low"], "caution": "Some of these results are doubtful; see the notes after them.", "electron_barrier_eV": 1.48, "hole_barrier_eV": 0.47, "hse06_band_gap_eV": 1.96, "interface_energy_J_per_m2": 1.13, "interface_energy_with_no_reservoir_J_per_m2": 1.59, "values_are": "means over the cells", "cells_without_a_result": 0, "barrier_standard_error_eV": 0.23, "barrier_standard_error_is": "from the difference between a cell's two interfaces", "chemical_potentials_against_the_elements_eV": {"Zn": -0.57, "Te": -0.57, "Ta": -0.14, "Co": -0.28}, "cells": [{"contact_face": "(001)", "contact_strains_percent": [0.6, 0.6], "area_angstrom2": 37.4, "formula": "Co10Ta24Te18Zn14", "electron_barrier_eV": 1.59, "hole_barrier_eV": 0.37, "interface_energy_J_per_m2": 1.04, "k_mesh": [4, 4, 1], "largest_force_eV_per_angstrom": 0.105, "relaxation_settled": true, "thickest_mixed_layer_angstrom": 0.0, "contact_atoms": 34, "contact_atoms_over_3.6_angstrom_from_the_semiconductors": 22, "structure_from_the_learned_potential": {"lattice_angstrom": [[4.324, 4.324, 0.0], [-4.324, 4.324, 0.0], [0.097, -0.008, 40.23]], "species": ["Ta", "Ta", "Ta", "Ta", "Co", "Co", "Ta", "Ta", "Ta", "Ta", "Te", "Te", "Zn", "Te", "Te", "Zn", "Zn", "Te", "Te", "Zn", "Zn", "Te", "Te", "Zn", "Zn", "Te", "Te", "Zn", "Zn", "Te", "Te", "Zn", "Zn", "Te", "Te", "Zn", "Zn", "Te", "Te", "Zn", "Te", "Te", "Ta", "Ta", "Ta", "Ta", "Co", "Co", "Ta", "Ta", "Ta", "Ta", "Co", "Co", "Ta", "Ta", "Ta", "Ta", "Co", "Co", "Ta", "Ta", "Ta", "Ta", "Co", "Co"], "cartesian_positions_angstrom": [[2.089, 5.702, -17.197], [-3.641, 4.302, -17.197], [2.084, 2.898, -17.196], [-0.837, 4.302, -17.192], [-0.079, 6.465, -15.916], [-0.079, 2.138, -15.906], [-2.236, 5.65, -14.88], [3.44, 4.299, -14.877], [-2.248, 2.94, -14.874], [0.732, 4.303, -14.875], [-0.072, 2.141, -13.149], [-0.09, 6.459, -13.131], [-2.112, 6.49, -10.407], [2.162, 4.591, -9.987], [-2.156, 4.069, -9.977], [0.008, 4.323, -8.411], [-4.323, 4.329, -8.415], [0.014, 2.162, -6.872], [-0.012, 6.488, -6.876], [2.162, 6.486, -5.35], [2.162, 2.162, -5.35], [-2.162, 4.324, -3.822], [2.162, 4.324, -3.822], [4.324, 4.324, -2.293], [0.0, 4.324, -2.293], [0.0, 2.162, -0.764], [0.0, 6.486, -0.764], [2.162, 6.486, 0.764], [2.162, 2.162, 0.764], [-2.162, 4.324, 2.293], [2.162, 4.324, 2.293], [4.324, 4.324, 3.822], [0.0, 4.324, 3.822], [0.0, 2.162, 5.35], [0.0, 6.486, 5.35], [2.164, 6.48, 6.892], [2.163, 2.165, 6.889], [2.429, 4.32, 8.466], [-2.419, 4.324, 8.452], [0.003, 4.332, 8.884], [0.012, 6.45, 11.631], [0.007, 2.14, 11.637], [-3.512, 4.292, 13.371], [-0.799, 4.296, 13.376], [2.173, 2.939, 13.366], [2.174, 5.649, 13.372], [0.015, 2.137, 14.409], [0.01, 6.456, 14.411], [0.776, 4.295, 15.691], [-2.148, 2.892, 15.689], [-2.146, 5.694, 15.692], [3.576, 4.297, 15.69], [0.014, 6.456, 16.887], [0.012, 2.135, 16.887], [2.179, 2.892, 18.13], [-3.547, 4.295, 18.13], [-0.746, 4.297, 18.133], [2.18, 5.694, 18.132], [0.017, 2.132, 19.362], [0.016, 6.458, 19.362], [-2.143, 2.891, 20.59], [0.779, 4.295, 20.592], [3.581, 4.296, 20.592], [-2.14, 5.694, 20.592], [0.018, 6.455, 21.836], [0.018, 2.132, 21.838]]}, "structure_relaxed_in_r2scan": {"lattice_angstrom": [[4.324, 4.324, 0.0], [-4.324, 4.324, 0.0], [0.097, -0.011, 40.222]], "species": ["Ta", "Ta", "Ta", "Ta", "Co", "Co", "Ta", "Ta", "Ta", "Ta", "Te", "Te", "Zn", "Te", "Te", "Zn", "Zn", "Te", "Te", "Zn", "Zn", "Te", "Te", "Zn", "Zn", "Te", "Te", "Zn", "Zn", "Te", "Te", "Zn", "Zn", "Te", "Te", "Zn", "Zn", "Te", "Te", "Zn", "Te", "Te", "Ta", "Ta", "Ta", "Ta", "Co", "Co", "Ta", "Ta", "Ta", "Ta", "Co", "Co", "Ta", "Ta", "Ta", "Ta", "Co", "Co", "Ta", "Ta", "Ta", "Ta", "Co", "Co"], "cartesian_positions_angstrom": [[2.085, 5.703, -17.181], [-3.633, 4.308, -17.182], [2.084, 2.916, -17.182], [-0.846, 4.306, -17.182], [-0.077, 6.471, -15.94], [-0.078, 2.148, -15.942], [-2.239, 5.64, -14.882], [3.422, 4.309, -14.877], [-2.24, 2.969, -14.874], [0.747, 4.308, -14.878], [-0.076, 2.144, -13.116], [-0.08, 6.466, -13.11], [-2.135, 6.481, -10.44], [2.158, 4.572, -9.99], [-2.164, 4.069, -9.982], [0.002, 4.321, -8.413], [-4.328, 4.326, -8.414], [0.009, 2.161, -6.874], [-0.009, 6.486, -6.876], [2.162, 6.486, -5.35], [2.162, 2.162, -5.35], [-2.162, 4.324, -3.822], [2.162, 4.324, -3.822], [4.324, 4.324, -2.293], [0.0, 4.324, -2.293], [0.0, 2.162, -0.764], [0.0, 6.486, -0.764], [2.162, 6.486, 0.764], [2.162, 2.162, 0.764], [-2.162, 4.324, 2.293], [2.162, 4.324, 2.293], [4.324, 4.324, 3.822], [0.0, 4.324, 3.822], [0.0, 2.162, 5.35], [0.0, 6.486, 5.35], [2.162, 6.483, 6.889], [2.161, 2.162, 6.888], [2.405, 4.322, 8.465], [-2.418, 4.322, 8.462], [-0.009, 4.327, 8.913], [0.014, 6.459, 11.606], [0.012, 2.14, 11.606], [-3.484, 4.299, 13.367], [-0.814, 4.3, 13.375], [2.178, 2.961, 13.367], [2.179, 5.633, 13.371], [0.017, 2.136, 14.431], [0.018, 6.461, 14.43], [0.787, 4.298, 15.672], [-2.145, 2.905, 15.674], [-2.146, 5.692, 15.673], [3.574, 4.298, 15.673], [0.018, 6.46, 16.879], [0.018, 2.138, 16.879], [2.182, 2.919, 18.134], [-3.522, 4.299, 18.133], [-0.764, 4.298, 18.134], [2.181, 5.677, 18.133], [0.019, 2.137, 19.356], [0.02, 6.461, 19.356], [-2.142, 2.92, 20.58], [0.802, 4.299, 20.58], [3.56, 4.298, 20.58], [-2.143, 5.678, 20.58], [0.019, 6.46, 21.834], [0.02, 2.137, 21.834]]}}, {"contact_face": "(211)", "contact_strains_percent": [0.6, -3.4], "area_angstrom2": 74.8, "formula": "Co24Ta47Te36Zn31", "electron_barrier_eV": 1.38, "hole_barrier_eV": 0.58, "interface_energy_J_per_m2": 1.22, "rough_electron_barriers_at_the_semiconductors_upper_and_lower_faces_from_the_field_in_its_middle_eV": [1.84, 0.91], "k_mesh": [4, 4, 1], "largest_force_eV_per_angstrom": 0.037, "relaxation_settled": true, "thickest_mixed_layer_angstrom": 0.8, "contact_atoms": 71, "contact_atoms_over_3.6_angstrom_from_the_semiconductors": 44, "structure_from_the_learned_potential": {"lattice_angstrom": [[-8.647, 0.0, 0.0], [-4.324, -8.647, 0.0], [3.548, 2.275, 40.915]], "species": ["Ta", "Ta", "Ta", "Ta", "Ta", "Ta", "Co", "Co", "Co", "Co", "Ta", "Ta", "Ta", "Ta", "Ta", "Ta", "Ta", "Ta", "Co", "Co", "Te", "Te", "Te", "Zn", "Te", "Zn", "Zn", "Zn", "Te", "Te", "Te", "Te", "Zn", "Zn", "Zn", "Zn", "Te", "Te", "Te", "Te", "Zn", "Zn", "Zn", "Zn", "Te", "Te", "Te", "Te", "Zn", "Zn", "Zn", "Zn", "Te", "Te", "Te", "Te", "Zn", "Zn", "Zn", "Zn", "Te", "Te", "Te", "Te", "Zn", "Zn", "Zn", "Zn", "Te", "Te", "Te", "Te", "Zn", "Zn", "Zn", "Zn", "Te", "Te", "Te", "Te", "Zn", "Zn", "Te", "Te", "Te", "Te", "Co", "Co", "Ta", "Ta", "Ta", "Ta", "Ta", "Zn", "Ta", "Ta", "Co", "Co", "Co", "Co", "Ta", "Ta", "Ta", "Ta", "Ta", "Ta", "Ta", "Ta", "Co", "Co", "Co", "Co", "Ta", "Ta", "Ta", "Ta", "Ta", "Ta", "Ta", "Ta", "Co", "Co", "Co", "Co", "Ta", "Ta", "Ta", "Ta", "Ta", "Ta", "Ta", "Ta", "Co", "Co", "Co", "Co", "Ta", "Ta"], "cartesian_positions_angstrom": [[-7.149, -8.187, -17.569], [-9.341, -3.851, -17.553], [-6.394, -3.826, -17.492], [-4.225, -8.129, -17.437], [-5.637, -0.806, -17.188], [-3.548, -5.169, -17.056], [-7.861, -5.848, -16.885], [-1.353, -1.542, -16.883], [-3.51, -1.242, -15.75], [-10.028, -5.523, -15.718], [-7.767, -1.775, -15.581], [-5.676, -6.141, -15.437], [-4.976, -3.205, -15.212], [-11.402, -7.56, -15.132], [-8.398, -7.52, -15.072], [-2.043, -3.21, -15.022], [-7.857, -4.431, -14.855], [-1.405, -0.199, -14.799], [-5.657, -0.816, -14.606], [-3.484, -5.146, -14.338], [-9.756, -5.856, -13.177], [-3.638, -1.232, -13.165], [-8.886, -2.397, -12.985], [-5.83, -4.562, -12.971], [-4.566, -7.074, -12.846], [-6.883, -0.556, -12.644], [-10.742, -6.394, -10.61], [-6.215, -6.57, -10.54], [-6.412, -4.117, -10.135], [-6.492, -0.184, -9.991], [-2.205, -3.998, -9.966], [-2.169, -0.293, -9.908], [-8.692, -4.287, -8.479], [-4.297, -4.295, -8.407], [-0.043, -0.029, -8.372], [-4.256, -0.027, -8.355], [-4.323, -6.478, -6.913], [-8.648, -6.456, -6.94], [-8.624, -2.186, -6.873], [-4.347, -2.17, -6.85], [-6.486, -2.162, -5.35], [-2.162, -2.162, -5.35], [-6.486, -6.486, -5.35], [-10.809, -6.486, -5.35], [-6.486, 0.0, -3.822], [-2.162, 0.0, -3.822], [-6.486, -4.324, -3.822], [-10.809, -4.324, -3.822], [-4.324, -4.324, -2.293], [-8.647, -4.324, -2.293], [0.0, 0.0, -2.293], [-4.324, 0.0, -2.293], [-4.324, -2.162, -0.764], [-8.647, -2.162, -0.764], [-4.324, -6.486, -0.764], [-8.647, -6.486, -0.764], [-10.809, -6.486, 0.764], [-6.486, -6.486, 0.764], [-6.486, -2.162, 0.764], [-2.162, -2.162, 0.764], [-10.809, -4.324, 2.293], [-6.486, -4.324, 2.293], [-6.486, 0.0, 2.293], [-2.162, 0.0, 2.293], [-8.647, -8.647, 3.822], [-4.324, -8.647, 3.822], [-4.324, -4.324, 3.822], [-8.647, -4.324, 3.822], [-8.647, -6.486, 5.35], [-4.324, -6.486, 5.35], [-4.324, -2.162, 5.35], [-8.647, -2.162, 5.35], [-2.163, -2.158, 6.916], [-6.484, -2.178, 6.907], [-10.81, -6.487, 6.866], [-6.485, -6.476, 6.913], [-11.074, -8.628, 8.422], [-10.559, -4.363, 8.438], [-6.269, -8.631, 8.488], [-6.715, -4.325, 8.503], [-8.681, -8.38, 9.012], [-4.309, -4.58, 9.03], [-8.747, -6.695, 11.581], [-2.376, -2.415, 11.627], [-4.401, -6.43, 11.651], [-6.698, -1.65, 11.759], [-10.854, -6.529, 13.06], [-4.445, -2.243, 13.114], [-8.795, -2.88, 13.45], [-6.574, -7.176, 13.487], [-12.411, -8.509, 13.657], [-9.398, -8.543, 13.742], [-2.934, -4.22, 13.765], [-5.811, -4.155, 13.961], [-2.298, -1.139, 14.192], [-8.805, -5.477, 14.224], [-4.401, -6.142, 14.289], [-6.58, -1.876, 14.313], [-8.732, -1.539, 15.497], [-6.572, -5.856, 15.513], [-4.408, -2.244, 15.702], [-10.903, -6.584, 15.709], [-10.21, -3.555, 16.085], [-8.039, -7.874, 16.086], [-5.076, -7.846, 16.157], [-7.273, -3.518, 16.169], [-4.373, -4.876, 16.546], [-6.558, -0.527, 16.499], [-8.712, -5.531, 16.762], [-2.219, -1.22, 16.75], [-10.855, -5.216, 17.954], [-4.378, -0.903, 17.938], [-6.534, -5.904, 18.148], [-8.689, -1.57, 18.137], [-5.845, -2.894, 18.505], [-3.668, -7.224, 18.501], [-9.389, -7.209, 18.584], [-2.904, -2.881, 18.592], [-8.696, -4.192, 18.956], [-6.532, -8.519, 18.94], [-4.365, -4.877, 19.158], [-6.521, -0.559, 19.16], [-6.513, -4.547, 20.36], [-8.674, -0.233, 20.356], [-10.83, -5.238, 20.59], [-4.344, -0.915, 20.582], [-1.488, -2.238, 20.942], [-7.976, -6.545, 20.943], [-5.034, -6.537, 21.002], [-7.202, -2.215, 21.018], [-4.336, -3.529, 21.388], [-10.826, -7.859, 21.392], [-8.662, -4.214, 21.597], [-6.497, -8.542, 21.556], [-2.166, -3.889, 22.813], [-8.641, -8.196, 22.779], [-6.473, -4.561, 23.003], [-8.623, -0.292, 22.999]]}, "structure_relaxed_in_r2scan": {"lattice_angstrom": [[-8.647, 0.0, 0.0], [-4.324, -8.647, 0.0], [3.512, 2.312, 40.967]], "species": ["Ta", "Ta", "Ta", "Ta", "Ta", "Ta", "Co", "Co", "Co", "Co", "Ta", "Ta", "Ta", "Ta", "Ta", "Ta", "Ta", "Ta", "Co", "Co", "Te", "Te", "Te", "Zn", "Te", "Zn", "Zn", "Zn", "Te", "Te", "Te", "Te", "Zn", "Zn", "Zn", "Zn", "Te", "Te", "Te", "Te", "Zn", "Zn", "Zn", "Zn", "Te", "Te", "Te", "Te", "Zn", "Zn", "Zn", "Zn", "Te", "Te", "Te", "Te", "Zn", "Zn", "Zn", "Zn", "Te", "Te", "Te", "Te", "Zn", "Zn", "Zn", "Zn", "Te", "Te", "Te", "Te", "Zn", "Zn", "Zn", "Zn", "Te", "Te", "Te", "Te", "Zn", "Zn", "Te", "Te", "Te", "Te", "Co", "Co", "Ta", "Ta", "Ta", "Ta", "Ta", "Zn", "Ta", "Ta", "Co", "Co", "Co", "Co", "Ta", "Ta", "Ta", "Ta", "Ta", "Ta", "Ta", "Ta", "Co", "Co", "Co", "Co", "Ta", "Ta", "Ta", "Ta", "Ta", "Ta", "Ta", "Ta", "Co", "Co", "Co", "Co", "Ta", "Ta", "Ta", "Ta", "Ta", "Ta", "Ta", "Ta", "Co", "Co", "Co", "Co", "Ta", "Ta"], "cartesian_positions_angstrom": [[-7.142, -8.182, -17.575], [-9.348, -3.838, -17.57], [-6.394, -3.798, -17.51], [-4.204, -8.115, -17.468], [-5.632, -0.771, -17.203], [-3.537, -5.131, -17.105], [-7.848, -5.834, -16.957], [-1.333, -1.53, -16.909], [-3.491, -1.265, -15.769], [-10.011, -5.544, -15.768], [-7.758, -1.761, -15.596], [-5.641, -6.113, -15.479], [-4.993, -3.215, -15.224], [-11.421, -7.576, -15.123], [-8.351, -7.478, -15.09], [-2.01, -3.229, -15.019], [-7.827, -4.428, -14.89], [-1.36, -0.196, -14.824], [-5.612, -0.806, -14.641], [-3.483, -5.132, -14.401], [-9.743, -5.853, -13.217], [-3.62, -1.209, -13.206], [-8.869, -2.393, -13.007], [-5.759, -4.485, -12.963], [-4.582, -7.063, -12.871], [-6.907, -0.537, -12.714], [-10.754, -6.389, -10.711], [-6.229, -6.576, -10.597], [-6.426, -4.129, -10.138], [-6.492, -0.171, -10.02], [-2.228, -4.02, -9.941], [-2.166, -0.29, -9.904], [-8.709, -4.302, -8.479], [-4.319, -4.312, -8.4], [-0.033, -0.024, -8.388], [-4.262, -0.024, -8.371], [-4.324, -6.488, -6.899], [-8.648, -6.466, -6.931], [-8.622, -2.185, -6.877], [-4.35, -2.17, -6.851], [-6.486, -2.162, -5.35], [-2.162, -2.162, -5.35], [-6.486, -6.486, -5.35], [-10.809, -6.486, -5.35], [-6.486, 0.0, -3.822], [-2.162, 0.0, -3.822], [-6.486, -4.324, -3.822], [-10.809, -4.324, -3.822], [-4.324, -4.324, -2.293], [-8.647, -4.324, -2.293], [0.0, 0.0, -2.293], [-4.324, 0.0, -2.293], [-4.324, -2.162, -0.764], [-8.647, -2.162, -0.764], [-4.324, -6.486, -0.764], [-8.647, -6.486, -0.764], [-10.809, -6.486, 0.764], [-6.486, -6.486, 0.764], [-6.486, -2.162, 0.764], [-2.162, -2.162, 0.764], [-10.809, -4.324, 2.293], [-6.486, -4.324, 2.293], [-6.486, 0.0, 2.293], [-2.162, 0.0, 2.293], [-8.647, -8.647, 3.822], [-4.324, -8.647, 3.822], [-4.324, -4.324, 3.822], [-8.647, -4.324, 3.822], [-8.647, -6.486, 5.35], [-4.324, -6.486, 5.35], [-4.324, -2.162, 5.35], [-8.647, -2.162, 5.35], [-2.169, -2.148, 6.913], [-6.48, -2.168, 6.913], [-10.808, -6.487, 6.864], [-6.487, -6.479, 6.907], [-11.055, -8.621, 8.434], [-10.557, -4.353, 8.43], [-6.253, -8.627, 8.477], [-6.732, -4.326, 8.496], [-8.658, -8.347, 9.066], [-4.316, -4.565, 9.001], [-8.72, -6.678, 11.585], [-2.34, -2.431, 11.643], [-4.404, -6.472, 11.683], [-6.679, -1.717, 11.777], [-10.878, -6.572, 13.031], [-4.448, -2.252, 13.101], [-8.793, -2.918, 13.411], [-6.582, -7.223, 13.469], [-12.375, -8.588, 13.696], [-9.358, -8.539, 13.727], [-2.92, -4.234, 13.763], [-5.857, -4.226, 13.866], [-2.292, -1.177, 14.25], [-8.786, -5.503, 14.25], [-4.397, -6.166, 14.278], [-6.543, -1.916, 14.305], [-8.714, -1.564, 15.522], [-6.542, -5.878, 15.533], [-4.394, -2.307, 15.714], [-10.907, -6.629, 15.676], [-10.192, -3.604, 16.055], [-8.019, -7.905, 16.081], [-5.066, -7.867, 16.159], [-7.254, -3.551, 16.147], [-4.375, -4.918, 16.551], [-6.542, -0.579, 16.493], [-8.713, -5.583, 16.769], [-2.206, -1.259, 16.774], [-10.858, -5.23, 17.941], [-4.38, -0.902, 17.936], [-6.542, -5.923, 18.17], [-8.685, -1.598, 18.158], [-5.855, -2.918, 18.5], [-3.678, -7.239, 18.521], [-9.383, -7.208, 18.601], [-2.901, -2.883, 18.599], [-8.689, -4.186, 18.96], [-6.53, -8.519, 18.963], [-4.362, -4.885, 19.172], [-6.531, -0.558, 19.157], [-6.507, -4.53, 20.393], [-8.674, -0.22, 20.378], [-10.827, -5.227, 20.598], [-4.353, -0.902, 20.583], [-1.501, -2.227, 20.949], [-7.979, -6.532, 20.952], [-5.023, -6.5, 21.032], [-7.194, -2.176, 21.032], [-4.334, -3.485, 21.382], [-10.819, -7.819, 21.397], [-8.665, -4.187, 21.618], [-6.5, -8.511, 21.587], [-2.174, -3.85, 22.833], [-8.648, -8.161, 22.804], [-6.484, -4.507, 23.023], [-8.645, -0.218, 23.02]]}}], "notes_on_the_results": {"notes": ["in cells 1 and 2 the two interfaces together are rich in the semiconductor's anions, as the search could choose among a face's endings and add atoms; a real contact with fewer to draw on could have another barrier", "the search could add or remove atoms at the chemical potentials given, as if from a reservoir, and the interface energy includes what that gained; had the two crystals been their only source, with pure elements left over, the same cells would give 1.59 J/m², or less if those elements reacted in turn", "the calculated gap is 0.2 to 0.4 eV narrower than the measured one"]}, "run_times": ["structure search with the learned potential PET-MAD, 2 runs (66 to 138 atoms): 418 to 657 s each on 16 vCPUs (AMD EPYC).", "r²SCAN relaxation in our DFT code, 2 runs (66 to 138 atoms): 127 to 383 s each on 16 vCPUs (AMD EPYC, Intel Xeon).", "r²SCAN single point in our DFT code (66 atoms): 222 s on 16 vCPUs (AMD EPYC).", "r²SCAN single point in our DFT code (138 atoms): 142 s on 60 vCPUs (AMD EPYC)."]}